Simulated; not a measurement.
{"formula": "CdZn4Se5", "space_group": "I-4m2", "property": "point defect", "of": {"defect": "Fe on Zn's site", "site": ["Zn", "4e", 0, 0, 0.3944]}, "method": {"name": "r²SCAN supercell at one k-point, searched from several starting structures in PBEsol, corrected for its size, and set against HSE06's band edges", "program": "VASP 6.6.1, with our DFT code for the band edges and the permittivity, and pydefect 0.10.1 for the correction", "known_error": "Twenty-nine levels of Ti to Cu, nearly all in tetrahedral semiconductors, were 0.2 eV from measured ones on average, but both in gaps of over 3.5 eV were 0.8 too high; formation energies were 0.5 eV off for Schottky and Frenkel pairs, nearly all in halides, and a like calculation of neutral oxygen vacancies was 0.8 eV off."}, "notes": ["Where Fe has a partly filled d or f shell, its levels are less sure, since r²SCAN misplaces such a shell.", "An electron that might trap itself beside it wasn't sought. Only the nearest neighbours are listed, so longer bonds may be left out.", "The remaining notes are on the crystal's structure and ground state.", "The gap in r²SCAN is typically 20 to 30% too narrow, by our tests."], "caution": "Some of these results are doubtful; see the notes after them.", "values": {"host_band_gap_eV": 2.11, "stable_charges": [1, 0], "transition_levels": [{"charges": "+1/0", "above_valence_band_eV": 0.76, "below_conduction_band_eV": 1.36}], "formation_energy_with_fermi_level_at_valence_band_top_eV": {"+1": -0.46, "0": 0.29, "-1": 2.65}, "formation_energy_with_fermi_level_in_mid_gap_eV": 0.29, "growth_for_these_energies": {"favours_the_defect": "most", "chemical_potentials_from_elements_at_0_K_eV": {"Fe": 0.0, "Zn": -0.88}, "in_equilibrium_with": ["the phases into which the crystal would decompose, in its place", "solid ZnSe from the Materials Project", "solid FeSe from the Materials Project"]}, "unpaired_electrons": {"+1": 5, "0": 4}, "capture_of_a_carrier": {"charge_before": 1, "captures": "electron", "zero_phonon_line_eV": 1.36, "relaxation_energy_eV": 0.22, "mean_phonon_energy_meV": 23, "huang_rhys_factor": 9.9, "classical_barrier_to_nonradiative_capture_eV": 1.42, "emission_peak_if_radiative_eV": 1.13, "emission_width_at_300_K_eV": 0.26}}, "structure": {"cell": {"a": 4.057, "c": 28.986}, "sites": [["Cd", "2a", 0, 0, 0], ["Zn", "4e", 0, 0, 0.2019], ["Zn", "4e", 0, 0, 0.3944], ["Se", "2c", 0, 0.5, 0.25], ["Se", "4f", 0, 0.5, 0.0578], ["Se", "4f", 0, 0.5, 0.6537]], "relaxed_in": "r²SCAN", "starting_structure": "a calculated one from the Materials Project"}, "ground_state": {"method": "r²SCAN", "program": "our DFT code", "energy_above_hull_meV_per_atom": 9, "magnetic_order": "none"}, "notes_on_the_results": {"notes": ["Charges from +2 to −2 were calculated, in a supercell of 90 atoms whose images lie 12.2 Å apart. There, at one mean-value k-point, away from Γ, VASP relaxed 26 defect structures with PBEsol, and then, with r²SCAN, the best at each charge that the defect held. A relaxation stops, often at its first step in the second functional, once it is predicted to gain under 4 meV more in the first or 8 meV in the second, and that gain is counted. One that runs out of steps may have up to 50 meV left. The size correction (after Kumagai and Oba) uses a static permittivity of 9.6 to 9.8 by axis. Of two sites it is on the one that is lowest at a charge of 0, by 0.04 eV in PBEsol. Its other charges were started only there, and on another site its levels may differ.", "Aligned by the mean electrostatic potential, HSE06's valence-band top lies 0.32 eV below r²SCAN's, and its conduction-band bottom 0.21 eV above r²SCAN's, whose gap is 1.59 eV with the supercell's settings. Unless it is said below, a deep level stays put while those edges move, so its depth changes by that edge's shift.", "No negative state was found to be stable in the gap (though the crossing (0/−1) lies only 0.24 eV inside the conduction band).", "At a charge of 0, with four unpaired electrons and 94% of the atoms' spin on one Fe, it has 4 Se at 2.47 Å, where Zn had 4 Se at 2.46 Å. At a charge of +1, with five unpaired electrons and 83% of the atoms' spin on one Fe, it has 4 Se at 2.41 to 2.44 Å, where Zn had 4 Se at 2.46 Å.", "These energies put the crystal 9 meV per atom above its competing phases of other formulas, which is within the functional's error, so it is taken as level with them, which narrows the chemical potentials' range or fixes them.", "At a charge of +1 the defect can capture an electron from the conduction-band bottom, which frees 1.36 eV. The atoms then move, by 1.7 amu^½ Å in mass-weighted distance, and give 0.22 eV to phonons, so the emission peaks at 1.13 eV. Of that relaxation, 0.08 eV is the correction for the cell's size, mostly for the ions' polarisation beyond it. The motion and its forces are only those within the cell. By the forces that set off that motion, the phonons' mean energy is 23 meV, and so the Huang–Rhys factor is 9.9. That makes the band 0.17 eV wide at half its height in the cold, and 0.26 eV at 300 K. The two states' parabolas cross 1.4 eV up, which is the classical barrier to capture without light. Any error in HSE06's gap passes into these energies. Stiff modes rule the phonons' mean energy, so the Huang–Rhys factor is a lower bound. This isn't the light of a transition within Fe's own d or f shells, which wasn't calculated. In our tests in GaN, this method's emission peaks were 0.15 to 0.9 eV too low.", "With the Fermi level at the valence-band top, the formation energy is 1.15 eV at a charge of +2 and 7.72 eV at −2. By these runs those charges are never stable, and in a larger cell the defect may not keep them.", "With the Fermi level less than 0.46 eV above the valence-band top its energy is below zero, so it would form until it had pushed the Fermi level back.", "The remaining notes are on the crystal's structure and ground state.", "Learned potentials relaxed some other structures of this formula and put them higher, and DFT didn't calculate them, so one may still be lower."]}, "run_times": {"this_property": ["Our DFT code, r²SCAN single point (10 atoms, 49 k-points): 10 s on 4 vCPUs (AMD EPYC).", "Our DFT code, HSE06 single point with band energies (10 atoms, 49 k-points, bands at 1 k-point): 58 s on 16 vCPUs (AMD EPYC).", "Our DFT code, r²SCAN single point with band energies (10 atoms, 81 k-points, bands at 4 k-points): 14 s on 4 vCPUs (AMD EPYC).", "Our DFT code, r²SCAN DFPT Γ-point phonons, permittivity and Born charges with their ground state (10 atoms, 81 k-points, 200-point k-mesh for the density and further k-points of its own for the field's response): 99 s on 16 vCPUs (AMD EPYC).", "pydefect, finite-size charge corrections, 28 runs: 2 to 3 s each on 4 vCPUs, summing to 64 s.", "Its runs, timed or not, include those on the perfect crystal, and any on an element, but not those behind its hull of competing phases."]}}